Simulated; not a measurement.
{"formula": "Te", "space_group": "P3_121", "property": "relaxed structure and ground state", "method": {"name": "r²SCANh", "program": "dft", "in_general": "The crystal is relaxed with density functional theory in a plane-wave PAW code, using r²SCANh, a hybrid of r²SCAN with a tenth of exact exchange, with spin. DFT starts from a learned potential's guess (PET-MAD or PET-OMat) where that lies near the starting structure, and from the starting structure too where the guess goes far. A few collinear magnetic orders are tried wherever a moment survives, and the relaxation keeps the starting symmetry unless such an order lowers it. All this is at 0 K, for perfectly ordered crystals, without zero-point energy, spin–orbit coupling, a Hubbard U or long-range dispersion forces. Here r²SCAN relaxes each crystal first and searches its magnetic orders. r²SCANh then relaxes it again on a coarser k-mesh, and its energy is corrected to the usual mesh by the change that r²SCAN shows between the two. That leaves an error of about 2 meV per atom in an insulator, and up to 20 in a metal. Where both functionals give a crystal no moments and a gap of over 0.15 eV, and r²SCAN shows that the coarser mesh displaces its structure, that is corrected in the same way.", "caveats": ["Spin–orbit coupling, which is left out, may narrow this gap. In our tests on 257 tellurides, pooled over methods from PBE and r²SCAN to hybrids and G₀W₀, it took 0.2 eV off the gap in the median, and up to 0.6."]}, "structure": {"cell": {"a": 4.712, "c": 5.834}, "sites": [["Te", "3a", 0.2457, 0, "1/3"]], "relaxed_in": "r²SCANh", "starting_structure": "a measured one from the Crystallography Open Database", "before_relaxation": {"space_group": "P3_121", "cell": {"a": 4.457, "c": 5.929}, "sites": [["Te", "3a", 0.2633, 0, "1/3"]]}}, "values": {"volume_Å3_per_atom": 37.39, "density_g_per_cm3": 5.67, "formation_energy_eV_per_atom": 0.0, "band_gap_eV": 1.11, "least_direct_gap_eV": 1.2, "magnetic_order": "none"}, "measured": ["Measured at an unlisted temperature: a = 4.457 Å and c = 5.929 Å (Cherin and Unger, Acta Crystallographica 23, 670, 1967; COD 2310839). The relaxed volume is 10.0% larger. In the measured cell, the relaxed fractional coordinates put every atom within 0.08 Å of its measured place."], "notes_on_the_results": {"notes": ["Relaxed Te: space group P3_121, 3 atoms in the primitive cell, 37.39 Å³ per atom, 5.67 g/cm³", "Neighbours: Te has 2 Te at 2.79 Å (103° apart).", "The strongest bonds, judged by their lengths, form chains, and the shortest contact between those is Te–Te at 3.69 Å.", "Formation energy: 0.000 eV per atom, from trigonal Te (space group P3_121).", "Magnetism: no moments.", "r²SCAN had relaxed the crystal to 36.42 Å³ per atom.", "Band gap (r²SCANh): 1.11 eV, indirect, from a point near k = (0.4, 0.21, 0.5) to H. At their nearest, the two edges' k-points lie 0.17 Å⁻¹ apart. The least direct gap is 1.20 eV, at H. Spin–orbit coupling, which is left out, may narrow this gap. In our tests on 257 tellurides, pooled over methods from PBE and r²SCAN to hybrids and G₀W₀, it took 0.2 eV off the gap in the median, and up to 0.6. On this structure r²SCAN's gap is 0.70 eV, and its least direct gap is 0.79 eV. Here k is in the reciprocal axes of the conventional cell."]}, "run_times": {"this_calculation": ["r²SCAN single point, 3 runs (3 atoms): from 5 s (100 k-points) to 9 s (8×8×8 k-mesh) on 4 vCPUs (Intel Xeon), summing to 21 s.", "r²SCAN relaxation, 2 runs (3 atoms): 11 s (240 k-points, 6 steps) and 12 s (448 k-points, 4 steps) on 4 vCPUs (Intel Xeon).", "r²SCANh relaxation (3 atoms, 100 k-points, 6 steps): 16 s on 16 vCPUs (AMD EPYC).", "r²SCAN single point with band energies, 3 runs (3 atoms, 243 k-points): from 5 s (bands at 15 k-points) to 11 s (bands at 132 k-points) on 4 vCPUs (Intel Xeon), summing to 22 s.", "r²SCANh single point (3 atoms, 144 k-points): 19 s on 16 vCPUs (Intel Xeon).", "r²SCANh single point with band energies (3 atoms, 144 k-points, bands at 3 k-points): 14 s on 16 vCPUs (AMD EPYC).", "Together these used 17 vCPU-minutes."]}}